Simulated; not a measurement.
{"formula": "Ta3Ni4Si4", "space_group": "Immm", "property": "electric field gradients and quadrupole couplings", "method": {"name": "r²SCAN", "program": "our DFT code", "known_error": "In our tests on 74 crystals, 83 quadrupole couplings of various elements lay typically 10% from the measured ones, and within 25% four times in five, though small ones can be far off."}, "notes": ["The gradients are for atoms at rest. Vzz is the tensor's principal value of largest size. A coupling is the size of eQVzz/h, for the isotope's tabulated quadrupole moment Q (Stone, IAEA, INDC(NDS)-0833, 2021). A site's number counts its element's sites in the structure's order.", "Spin–orbit coupling is left out, which can move the gradients at and beside Ta. In our tests it moved some heavy elements' by next to nothing, and Bi's in Bi₂Se₃ by over half.", "The gradient at Ni is less sure than the known error says. In our repeats of gradients over 0.3 × 10²¹ V/m² that passed our other checks, our DFT code's and VASP's sizes differed by over a quarter at 17 of 48 sites of Ni and 12 of 44 of Ir, against 4% of all others."], "caution": "Some of these results are doubtful; see the notes after them.", "structure": {"cell": {"a": 3.717, "b": 6.277, "c": 12.247}, "sites": [["Ta", "2a", 0, 0, 0], ["Ta", "4j", 0.5, 0, 0.3796], ["Ni", "8l", 0, 0.3015, 0.3257], ["Si", "4h", 0, 0.1961, 0.5], ["Si", "4i", 0, 0, 0.2156]], "relaxed_in": "r²SCAN", "starting_structure": "a calculated one from the Alexandria database"}, "values": {"sites": {"Ta1": {"Vzz_1e21_V_per_m2": -10.2, "asymmetry": 0.77, "isotope": "181Ta", "quadrupole_coupling_size_MHz": 784, "highest_NQR_line_MHz": 157}, "Ta2": {"Vzz_1e21_V_per_m2": -16.0, "asymmetry": 0.36, "isotope": "181Ta", "quadrupole_coupling_size_MHz": 1224, "highest_NQR_line_MHz": 259}, "Ni": {"Vzz_1e21_V_per_m2": 2.34, "asymmetry": 0.66, "Vzz_axis": "at 26° to its shortest bond (to Si)", "isotope": "61Ni", "quadrupole_coupling_size_MHz": 9.15, "highest_NQR_line_MHz": 4.89}, "Si1": {"Vzz_1e21_V_per_m2": -2.52, "asymmetry": 0.99}, "Si2": {"Vzz_1e21_V_per_m2": 2.0, "asymmetry": 0.79}}}, "ground_state": {"method": "r²SCAN", "program": "our DFT code", "energy_above_hull_meV_per_atom": 73, "magnetic_order": "none"}, "notes_on_the_results": {"notes": ["By Löwdin's projections, Ni's d orbitals hold 8.88 electrons, and dxy + dx²−y² − (dxz + dyz)/2 − dz² is +0.02, with z along the axis of Vzz. These counts move charge from anions to cations, so they compare only between sites with like neighbours, and to about 0.03 electron. A positive imbalance makes Vzz more positive, but uneven p orbitals, which aren't counted, often outweigh it.", "At Ta1, Ta2, Si1 and Si2, a coarser mesh of k-points may change the gradient by up to a quarter, or by 0.04 × 10²¹ V/m² where it is small.", "Where the asymmetry is near 1, Vzz's sign and axis say little."]}, "run_times": {"this_property": ["Our DFT code, r²SCAN single point with electric field gradients (11 atoms, 1,296 k-points): 15 s on 16 vCPUs (AMD EPYC).", "Our DFT code, r²SCAN single point with electric field gradients (11 atoms, 648 k-points): 14 s on 4 vCPUs (AMD EPYC).", "Our DFT code, r²SCAN single point (11 atoms, 648 k-points): 34 s on 4 vCPUs (AMD EPYC).", "Together these used 7.2 vCPU-minutes."]}}